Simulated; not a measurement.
{"formula": "TlPuI4", "space_group": "C2/m", "property": "magnetic ground state among collinear orders", "method": {"name": "r²SCAN+rVV10", "program": "dft", "known_error": "On compounds of Ce, Yb and the actinides in our tests, it told rightly whether a magnet has a net moment or is an antiferromagnet in 29 of 41, and gave moments to 30 of 43 that have no magnetic order."}, "notes": ["The moments are spins alone, and a site's is that within a sphere whose radius is about 0.4 of its atom's shortest bond.", "A label such as I2 counts that element's sites, in the structure's order.", "The values with spin–orbit coupling rest on a further run, with no atom moved and the spins started along c. All the others leave it out. A small change in an actinide's spin doesn't show that the coupling matters little.", "A partly filled 5f shell has several states in r²SCAN, and a calculation can end in one that is up to 0.1 eV per atom above the lowest, with another gap and another ranking of the magnetic orders.", "The moments on plutonium are the spins alone, without the orbital moment, which opposes the spin and is usually as large or larger. The real moments on plutonium, and their order, may be quite different, or they may vanish. With five 5f electrons plutonium's real moment is about 1 μB at most, and with six it is zero, so a larger spin here doesn't mean a larger real moment.", "r²SCAN puts the filled 5f levels of plutonium too high and the empty ones too low, so the real gap may be much wider than r²SCAN's, as it was by 1.5 to 2 eV in our tests of three dioxides.", "With spin–orbit coupling a gap in r²SCAN+rVV10 is usually too narrow, so it needn't be nearer the real one than the gap without."], "caution": "Some of these results are doubtful; see the notes after them.", "values": {"magnetic_order": "antiferromagnetic", "kind_of_order_is_decided_in_this_method": true, "net_moment_μB_per_formula_unit": 0.0, "site_moments_μB": {"Pu": [4.92, -4.92], "I2": [0.04, -0.04]}, "with_spin_orbit": {"sizes_of_spin_moments_μB": {"Pu": 4.75}}, "without_it_on_the_same_k_points": {"sizes_of_spin_moments_μB": {"Pu": 4.92}}, "list_of_orders": [{"order": "the ground state's order (spins opposed in all of the Pu–Pu pairs at 4.62 Å, half at 7.29 Å and none at 8.56 Å)", "energy_meV_per_magnetic_atom": -0.8}, {"order": "spins opposed in all of the Pu–Pu pairs at 4.62 Å, half at 7.29 Å and all at 8.56 Å", "energy_meV_per_magnetic_atom": -0.6}, {"order": "spins opposed in none of the Pu–Pu pairs at 4.62 Å, none at 7.29 Å and all at 8.56 Å", "energy_meV_per_magnetic_atom": -0.1}, {"order": "parallel spins", "energy_meV_per_magnetic_atom": 0}]}, "structure": {"cell": {"a": 13.846, "b": 4.613, "c": 8.566, "beta": 103.11}, "sites": [["Tl", "2a", 0, 0, 0], ["Pu", "2d", 0, 0.5, 0.5], ["I", "4i", 0.127, 0, 0.3994], ["I", "4i", 0.3652, 0, 0.1645]], "relaxed_in": "r²SCAN+rVV10", "starting_structure": "a calculated one from the Alexandria database"}, "ground_state": {"method": "r²SCAN+rVV10", "program": "dft", "energy_above_hull_meV_per_atom": 35}, "notes_on_the_results": {"notes": ["By their coarse meshes of k-points, the list's energies can be several meV off.", "Spins are opposed in all of the Pu–Pu pairs at 4.61 Å. The spins form alternating (110) layers, 4.4 Å apart.", "This is the lowest state found from ten collinear starts. The list's distances and energies, per Pu, are from rougher runs with fewer k-points, on the structure relaxed from parallel spins. With the two compared states relaxed and with the full k-points, this state lies 1.2 meV per Pu below parallel spins. The list leaves out further states, from +0.1 up."]}}